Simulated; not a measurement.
{"formula": "Al2(HPO3)3", "space_group": "P6_3/m", "property": "surface energy and band edges", "of": {"face": "(1 0 -1 1)", "termination": "H, with O at 0.51 Å and AlPO at 0.99 Å beneath it as cut"}, "method": {"name": "r²SCAN on a slab, with HSE06 for the band edges that are marked so", "program": "dft", "known_error": "In our tests on ten faces, ionisation energies were on average 0.4 eV off in HSE06 and 0.8 in r²SCAN, and up to 1.1 and 1.7 too low (MgO), and seven faces' affinities 0.3 and 0.4 eV off on average, and up to 0.9 and 1.2; the surface energy is untested."}, "notes": ["The band edges are the crystal's own, and leave out the face's states in the gap.", "The cut isn't flat, but goes round some atoms.", "The cut breaks 7.7 Al–O (1.97 Å) bonds per nm², for the two new faces together.", "The slab is bare and stoichiometric. A learned potential (PET-OMat) chose its cut and starting positions, from which r²SCAN relaxed it, with its middle held. A reconstruction may have been missed.", "The remaining notes are on the crystal's structure and ground state.", "The gap in r²SCAN is typically 20 to 30% too narrow, by our tests."], "caution": "Some of these results are doubtful; see the notes after them.", "values": {"surface_energy_J_per_m2": 0.33, "ionisation_energy_eV": 7.94, "electron_affinity_eV": 0.68, "ionisation_energy_hse06_eV": 8.79, "electron_affinity_hse06_eV": 0.46, "filled_surface_states_above_valence_top_eV": 0.32, "tensile_surface_stress_averaged_over_directions_N_per_m": 0.6, "outer_atoms_move_out_from_slab_middle_A": {"H": 0.08}}, "structure": {"cell": {"a": 7.878, "c": 7.105}, "sites": [["Al", "4f", "1/3", "2/3", 0.0555], ["H", "6h", 0.0152, 0.1764, 0.25], ["P", "6h", 0.3612, 0.0495, 0.25], ["O", "6h", 0.1367, 0.5175, 0.25], ["O", "12i", 0.1654, 0.7217, 0.571]], "relaxed_in": "r²SCAN", "starting_structure": "a measured one from the Crystallography Open Database", "slab": {"atoms": 170, "thickness_A": 24.6, "surface_cell": {"a": 7.88, "b": 10.61, "gamma": 68.2}}}, "ground_state": {"method": "r²SCAN", "program": "dft", "energy_above_hull_meV_per_atom": 0, "magnetic_order": "none"}, "notes_on_the_results": {"notes": ["The gap is wider than any in our tests, so the band edges may be off by more than in those."]}, "run_times": {"this_property": ["The learned potential PET-OMat, first guess at the structure, which DFT may not use (34 atoms): 14 s on 4 vCPUs (Intel Xeon).", "The learned potential PET-OMat, screening and relaxations of candidate slabs, 5 runs: from 15 s (at most 128 atoms) to 12 min (at most 200 atoms, 7 faces) on 16 vCPUs, summing to 27 min.", "r²SCAN relaxation in a fixed cell, 6 runs (cell with vacuum): from 17 s (102 atoms, 6 k-points, 5 steps) to 64 s (204 atoms, 4 k-points, 7 steps) on 16 vCPUs, summing to 3.9 min.", "r²SCAN single point, 9 runs (cell with vacuum): from 6 s (68 atoms, 4 k-points) to 56 s (170 atoms, 6 k-points) on 16 vCPUs, summing to 3.7 min.", "r²SCAN single point, 3 runs (34 atoms): from 17 s (30 k-points) to 29 s (40 k-points) on 4 vCPUs (Intel Xeon), summing to 66 s.", "r²SCAN single point with band energies, 3 runs (cell with vacuum): from 25 s (102 atoms, 9 k-points, bands at 16 k-points) to 3.8 min (204 atoms, 4 k-points, bands at 14 k-points) on 16 vCPUs, summing to 5.4 min.", "r²SCAN single point with band energies (34 atoms, 3×3×3 k-mesh, bands at 1 k-point): 15 s on 4 vCPUs (Intel Xeon).", "HSE06 single point with band energies (34 atoms, 3×3×3 k-mesh, bands at 2 k-points): 26 s on 16 vCPUs (Intel Xeon).", "HSE06 single point, 3 runs (cell with vacuum): from 38 s (68 atoms, 4 k-points) to 1.8 min (136 atoms, 2 k-points) on 16 vCPUs, summing to 4.0 min.", "Together these used 12 vCPU-hours.", "These runs were for 3 cuts of its faces together."]}}